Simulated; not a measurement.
{"formula": "Mg2ScNbO6", "space_group": "R3", "property": "Raman spectrum", "method": {"name": "harmonic modes at Γ, from force constants, Born charges and Raman tensors by perturbation theory in r²SCAN, with Placzek's formula for a powder's areas at 532 nm and 300 K, off resonance", "program": "The DFT code, with our own scripts for the modes, their symmetries and their areas", "known_error": "In our tests on 40 insulators, half of 110 measured Raman lines were met within 1.4%, and nine in ten within 7%; the line of largest area was the one that is measured strongest in 8 of 10 crystals (whose spectra we took from memory), and no efficiency was set against a measured one."}, "notes": ["Strongest means of largest area. Widths aren't calculated, and a narrow line may stand taller.", "Only a few kinds of bond are examined in naming a mode's motion, so it may also stretch others.", "Stability away from Γ wasn't calculated.", "The remaining notes are on the crystal's structure and ground state.", "In a wide-gap oxide of Ti, V, Nb, Ta, Mo or W, the gap in r²SCAN is typically 0 to 15% below the measured edge of absorption, by our tests."], "caution": "Some of these results are doubtful; see the notes after them.", "values": {"lines_allowed_by_symmetry": 18, "strongest_line_cm-1": 241, "strongest_line_percent_of_area": 19, "strongest_line_efficiency_1e-9_per_cm_per_sr": 150, "total_efficiency_1e-9_per_cm_per_sr": 810, "lines": [{"frequency_cm-1": 213, "symmetry": "A", "area_percent_of_strongest": 10, "kinetic_energy_and_motion": "Mg 54%, Nb 28%"}, {"frequency_cm-1": 241, "symmetry": "E", "area_percent_of_strongest": 100, "kinetic_energy_and_motion": "O 34%, Nb 34%, Sc 24%"}, {"frequency_cm-1": 257, "symmetry": "E", "area_percent_of_strongest": 41, "kinetic_energy_and_motion": "O 59%, Mg 26%; stretches Mg–O"}, {"frequency_cm-1": 259, "symmetry": "A", "area_percent_of_strongest": 81, "kinetic_energy_and_motion": "O 45%, Sc 43%"}, {"frequency_cm-1": 296, "symmetry": "E", "area_percent_of_strongest": 35, "kinetic_energy_and_motion": "O 86%"}, {"frequency_cm-1": 311, "symmetry": "A", "area_percent_of_strongest": 7, "kinetic_energy_and_motion": "Mg 69%, O 26%; stretches Mg–O"}, {"frequency_cm-1": 319, "symmetry": "E", "area_percent_of_strongest": 13, "kinetic_energy_and_motion": "Mg 44%, O 27%, Sc 26%"}, {"frequency_cm-1": 364, "symmetry": "A", "area_percent_of_strongest": 7, "kinetic_energy_and_motion": "O 57%, Mg 30%; stretches Mg–O"}, {"frequency_cm-1": 368, "symmetry": "E", "area_percent_of_strongest": 24, "kinetic_energy_and_motion": "Mg 41%, O 38%, Sc 15%"}, {"frequency_cm-1": 405, "symmetry": "A", "area_percent_of_strongest": 2, "kinetic_energy_and_motion": "O 73%; stretches Mg–O"}, {"frequency_cm-1": 407, "symmetry": "E", "area_percent_of_strongest": 10, "kinetic_energy_and_motion": "Mg 49%, O 48%; stretches Mg–O"}, {"frequency_cm-1": 442, "symmetry": "A", "area_percent_of_strongest": 33, "kinetic_energy_and_motion": "O 73%"}, {"frequency_cm-1": 453, "symmetry": "E", "area_percent_of_strongest": 26, "kinetic_energy_and_motion": "O 92%"}, {"frequency_cm-1": 528, "symmetry": "A", "area_percent_of_strongest": 13, "kinetic_energy_and_motion": "O 91%; stretches Mg–O"}, {"frequency_cm-1": 548, "symmetry": "A", "area_percent_of_strongest": 33, "kinetic_energy_and_motion": "O 97%; stretches Nb–O and Mg–O"}, {"frequency_cm-1": 558, "symmetry": "E", "area_percent_of_strongest": 26, "kinetic_energy_and_motion": "O 93%"}, {"frequency_cm-1": 603, "symmetry": "E", "area_percent_of_strongest": 30, "kinetic_energy_and_motion": "O 90%; stretches Nb–O"}, {"frequency_cm-1": 772, "symmetry": "A", "area_percent_of_strongest": 45, "kinetic_energy_and_motion": "O 99%; stretches Nb–O"}], "optical_modes_by_where_symmetry_allows_them": {"Raman and infrared": "9A + 9E"}, "mean_electronic_permittivity": 4.2}, "structure": {"cell": {"a": 5.201, "c": 14.048}, "sites": [["Mg", "3a", 0, 0, 0], ["Mg", "3a", 0, 0, 0.4969], ["Sc", "3a", 0, 0, 0.7118], ["Nb", "3a", 0, 0, 0.2074], ["O", "9b", 0.0324, 0.3447, 0.2696], ["O", "9b", 0.0401, 0.6702, 0.7735]], "relaxed_in": "r²SCAN", "starting_structure": "a calculated one from the Alexandria database"}, "ground_state": {"method": "r²SCAN", "program": "dft", "energy_above_hull_meV_per_atom": 21, "magnetic_order": "none"}, "notes_on_the_results": {"notes": ["The line at 259 cm⁻¹ is 81% as strong as the strongest, so a small error could make them change places.", "For the three strongest lines, the sites with at least 15% of the kinetic energy are: Nb (34%), Sc (24%), O2 (18%) and O1 (16%) in the E line at 241 cm⁻¹; Sc (43%), O2 (24%) and O1 (21%) in the A line at 259 cm⁻¹; O1 (63%) and O2 (37%) in the A line at 772 cm⁻¹. An element's sites are numbered in the structure's order.", "Polar modes are given at their transverse frequencies, with only the Raman area that is scattered within about 15 cm⁻¹ of those. Their longitudinal and oblique waves scatter at other frequencies, up to 791 cm⁻¹, and are left out of the lines, the total and the shares."]}, "run_times": {"this_property": ["r²SCAN DFPT Γ-point phonons, permittivity and Born charges with their ground state (10 atoms, 98 k-points, further k-points of its own for the field's response): 10 s on 16 vCPUs (AMD EPYC).", "r²SCAN DFPT Raman tensors and χ⁽²⁾ with their ground state (10 atoms, 3×3×3 k-mesh, 4×4×4 k-mesh for the density and further k-points of its own for the field's response): 18 s on 16 vCPUs (AMD EPYC).", "Together these used 7.5 vCPU-minutes."]}}